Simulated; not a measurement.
{"formula": "BaZrN2", "space_group": "P4/nmm", "property": "point defect", "of": {"defect": "Ba on Zr's site"}, "method": {"name": "r²SCAN supercell at one k-point, searched from several starting structures in PBEsol, relaxed in VASP, given its energies by single points in our DFT code, corrected for its size, and set against HSE06's band edges", "program": "VASP 6.6.1 for the supercells' structures, with our DFT code for their energies, our DFT code for the band edges and the permittivity, and pydefect 0.10.1 for the correction", "known_error": "This sort of defect wasn't checked systematically, but donors' levels deeper than 0.1 eV were 0.4 eV from measured ones on average, and anion vacancies' 0.6 eV; formation energies were 0.5 eV off for Schottky and Frenkel pairs, nearly all in halides, and a like calculation of neutral oxygen vacancies was 0.8 eV off. All those tests but the oxygen vacancies' had VASP's energies for the supercells, and not our DFT code's. The cells weren't relaxed again in our DFT code, which would usually change the energies only slightly. A capture's relaxation and emission peak are more sensitive to that."}, "notes": ["Charges from +4 to −2 were calculated, in a supercell of 64 atoms whose images lie 11.8 Å apart. There, at one mean-value k-point, away from Γ, VASP relaxed 22 defect structures with PBEsol, and then, with r²SCAN, the best at each charge that the defect held. A relaxation stops, often at its first step in the second functional, once it is predicted to gain under 4 meV more in the first or 8 meV in the second, and that gain is counted. One that runs out of steps may have up to 50 meV left. The size correction (after Kumagai and Oba) uses a static permittivity of 22 to 34 by axis.", "N₂ is taken as no richer than at 1000 K and 1 bar, and all else is at 0 K.", "This Ba has no valence electron left to give once the defect's charge is −2, so at +4 the further holes are on the host's atoms, some of which may have formed a new bond. Only the nearest neighbours are listed, so longer bonds may be left out.", "The remaining notes are on the crystal's structure and ground state.", "The gap in r²SCAN is typically 20 to 30% too narrow, by our tests."], "caution": "Some of these results are doubtful; see the notes after them.", "structure": {"origin_choice": 2, "cell": {"a": 4.17, "c": 8.404}, "sites": [["Ba", "2c", 0.25, 0.25, 0.3481], ["Zr", "2c", 0.25, 0.25, 0.9124], ["N", "2a", 0.75, 0.25, 0], ["N", "2c", 0.25, 0.25, 0.6755]], "relaxed_in": "r²SCAN", "starting_structure": "a calculated one from the Materials Project"}, "values": {"host_band_gap_eV": 2.07, "stable_charges": null, "transition_levels": [{"charges": "0/-1", "above_valence_band_eV": null, "below_conduction_band_eV": null}, {"charges": "-1/-2", "above_valence_band_eV": 1.43, "below_conduction_band_eV": 0.64}], "formation_energy_with_fermi_level_at_valence_band_top_eV": {"0": null, "-1": 3.46, "-2": 4.89}, "formation_energy_with_fermi_level_in_mid_gap_eV": 2.43, "growth_for_these_energies": {"favours_the_defect": "most", "chemical_potentials_from_elements_at_0_K_eV": {"Ba": -0.39, "Zr": -3.69}, "in_equilibrium_with": ["N₂ gas at 1000 K and 1 bar", "solid Ba₁₂N₇ from our own calculations"]}, "opposite_growth": {"chemical_potentials_from_elements_at_0_K_eV": {"Ba": 0.0, "Zr": -1.67}, "in_equilibrium_with": ["solid ZrN from our own calculations"], "adds_to_formation_energy_eV": 1.63}, "unpaired_electrons": {"-1": 1, "-2": 0}, "capture_of_a_carrier": {"charge_before": -2, "captures": "hole", "zero_phonon_line_eV": 1.43, "relaxation_energy_eV": 0.48, "mean_phonon_energy_meV": 35, "huang_rhys_factor": 13.8, "classical_barrier_to_nonradiative_capture_eV": 0.47, "emission_peak_if_radiative_eV": 0.95, "emission_width_at_300_K_eV": 0.4}}, "ground_state": {"method": "r²SCAN", "program": "our DFT code", "energy_above_hull_meV_per_atom": 0, "magnetic_order": "none"}, "notes_on_the_results": {"notes": ["Aligned by the mean electrostatic potential, HSE06's valence-band top lies 0.48 eV below r²SCAN's, and its conduction-band bottom 0.15 eV above r²SCAN's, whose gap is 1.43 eV with the supercell's settings. Unless it is said below, a deep level stays put while those edges move, so its depth changes by that edge's shift.", "The formation energies and levels are from single points in our DFT code with r²SCAN, at the same k-point, on the structures that VASP relaxed: the perfect cell's and the defect's at charges of +4, +3, +2, +1, 0, −1 and −2. The elements' energies are our DFT code's too, as the chemical potentials are. The structures, the spins, the orbitals that decide which states count and the relaxation that follows a capture are VASP's. So are r²SCAN's own gap and band edges above.", "The level (0/−1) isn't given: a further hole may well be held like the one before it, but this method can't show how deeply.", "At a charge of −2, it has 5 N at 2.48 to 2.63 Å, where Zr had 5 N at 1.99 to 2.21 Å, and one N atom has moved 0.7 Å away from the defect's site. At a charge of −1, with one unpaired electron and 71% of the atoms' spin on one N, it has 5 N at 2.43 to 2.61 Å, where Zr had 5 N at 1.99 to 2.21 Å. At a charge of +3, with one unpaired electron and 59% of the atoms' spin on three Zr and one Ba, it has 5 N at 2.60 to 3.01 Å, where Zr had 5 N at 1.99 to 2.21 Å, and lies 0.5 Å off the site, and 2 N atoms have moved 2.0 to 2.6 Å off their sites. At a charge of +4, it has 5 N at 2.60 to 3.03 Å, where Zr had 5 N at 1.99 to 2.21 Å, and lies 0.5 Å off the site, and 2 N atoms have moved 1.9 to 2.5 Å off their sites.", "At a charge of −2 the defect can capture a hole from the valence-band top, which frees 1.43 eV. The atoms then move, by 2.8 amu^½ Å in mass-weighted distance, and give 0.48 eV to phonons, so the emission peaks at 0.95 eV. Of that relaxation, 0.21 eV is the correction for the cell's size, mostly for the ions' polarisation beyond it. The motion and its forces are only those within the cell. By the forces that set off that motion, the phonons' mean energy is 35 meV, and so the Huang–Rhys factor is 14. That makes the band 0.30 eV wide at half its height in the cold, and 0.40 eV at 300 K. The two states' parabolas cross 0.47 eV up, which is the classical barrier to capture without light. Any error in HSE06's gap passes into these energies. Stiff modes rule the phonons' mean energy, so the Huang–Rhys factor is a lower bound. In our tests in GaN, this method's emission peaks were 0.15 to 0.9 eV too low.", "These further numbers aren't settled. By r²SCAN's own states, at +4, +3, +2, +1, 0, −1 and −2, (0/−1) lies 0.18 eV inside the valence band, and (+3/−1) lies 0.52 eV above the valence-band top. A carrier in a wide orbital is counted from its band edge there, and moves with it from r²SCAN to HSE06. The energy of so spread a hole depends on the cell. At its one k-point, the perfect crystal's highest filled level lies 0.27 eV below the valence-band top.", "Whether a charge more positive than 0 is stable isn't known, since that turns on an energy that this method can't give.", "These numbers aren't settled, and are only for information. The charges that came out stable are +4, +3, −1 and −2. With the Fermi level at the valence-band top, the formation energy came out at 1.01 eV at a charge of +4, 1.40 eV at +3, 2.51 eV at +2, 3.71 eV at +1 and 3.45 eV or less at 0. A bound isn't a run's energy, but that of the next charge with a weakly bound carrier added. Counted from the valence-band top, the runs put the level (+4/+3) at 0.39 eV and the level (+3/−1) at 0.52 eV.", "The remaining notes are on the crystal's structure and ground state.", "Learned potentials relaxed some other structures of this formula and put them higher, and DFT didn't calculate them, so one may still be lower."]}, "run_times": {"this_property": ["Our DFT code, r²SCAN single point, 9 runs: from 3 s (8 atoms, 64 k-points) to 62 s (64 atoms, 1 k-point, spin-polarised, charged cell) on 4 vCPUs (Intel Xeon), summing to 6.0 min.", "Our DFT code, HSE06 single point with band energies (8 atoms, 128 k-points, bands at 1 k-point): 24 s on 16 vCPUs (AMD EPYC).", "Our DFT code, r²SCAN single point with band energies (8 atoms, 128 k-points, bands at 4 k-points): 4 s on 4 vCPUs (Intel Xeon 6975P-C).", "Our DFT code, r²SCAN DFPT Γ-point phonons, permittivity and Born charges with their ground state (8 atoms, 144 k-points, further k-points of its own for the field's response): 68 s on 4 vCPUs (Intel Xeon 6975P-C).", "pydefect, finite-size charge corrections, 26 runs: 2 to 4 s each on 4 vCPUs, summing to 62 s.", "Its runs, timed or not, include those on the perfect crystal, and any on an element, but not those behind its hull of competing phases."]}}